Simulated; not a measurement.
{"material": "amorphous SiO₂/largely crystalline HfO₂ with an oxide layer of 50% B and 50% P", "family": "dipole layers between amorphous silica and largely crystalline hafnia", "design": {"dopant": "P", "codopant": "B", "share": 50}, "added_cations_1e14_per_cm2": {"B": 3.63, "P": 3.63}, "method": "Learned potentials made this structure. NEP89 quenched the two films, and PET-MAD relaxed them, and then, with every mass set to 25 u, melted the middle of the stack at 5000 K, held it at 3200 K for 4.5 ps, cooled it to 1400 K in 9 ps and then to 100 K, and relaxed it. r²SCAN at 500 eV (PAW, Γ point, dipole correction) then relaxed it for up to 12 steps, towards 0.12 eV/Å. Atoms tagged 0 stayed where the potentials put them, and those tagged 2 moved as one body. The undoped stacks' and crystalline oxides' values were calculated beforehand in the DFT code, with the same PAW files. A threshold shift is the vacuum step of a blank, which is the same stack with a layer of HfO₂, less this stack's. In trials with P alone, no chain of bonds joined the silica to the hafnia in 3 of 16 cells. The shift of such a cell is that of two separate faces with the oxide between them, and not of a bonded gate stack.", "check_against_measurements": "This method missed its check: for six elements, differences between mean shifts were 0.32 V off, where 0.25 was allowed and predicting no change gives 0.44. That supports a large change's direction, and not its size. The other quantities are unchecked. No measured shift was compared for B. No measured shift was compared for P.", "limits": "There is no silicon channel, gate metal or fixed charge, and the layer was put at the interface by hand. The potentials have no explicit long-range electrostatics. PET-MAD's energies favour large dipoles more than r²SCAN's do, so it probably exaggerates differences between layers. The slab's free faces can set its gap. The melt's height is fixed by an assumed volume for each oxide, which the added thickness mostly repeats.", "note": "This is one small glass. Its step scatters from glass to glass by 0.6 to 1.2 V, depending on the layer, so only the mean of many is a prediction. A state's shares are as the DFT code divides it among the atoms, and another division would give other shares.", "zero_of_the_shifts": "The blank only adds HfO₂ to HfO₂, which should shift nothing, yet its vacuum step lies 0.26 ± 0.05 V from that of the stack with no layer, for an unknown cause. So the zero of these shifts is unsure by about that much, and those from the blank were mostly more negative than the measured ones.", "threshold_shift_of_all_cells_V": {"mean": -0.343, "standard_error": 0.113, "cells": 126, "mean_from_the_stack_with_no_layer": -0.078}, "r2SCAN": {"vacuum_step_hafnia_less_silica_eV": -0.948, "slab_gap_eV": 3.949, "highest_filled_state_shares": {"O": 0.94, "Si": 0.0, "Hf": 0.04, "P": 0.0, "B": 0.01}, "lowest_empty_state_shares": {"O": 0.39, "Si": 0.0, "Hf": 0.6, "P": 0.0, "B": 0.0}, "threshold_shift_V": -0.958, "largest_force_left_eV_per_angstrom": 0.05, "dopants": {"B": {"effective_coordination_number": 2.95, "oxygen_bond_angstrom": 1.371, "share_of_its_oxygens_on_Si": 0.36, "share_of_its_oxygens_on_Hf": 0.36}, "P": {"effective_coordination_number": 3.91, "oxygen_bond_angstrom": 1.536, "share_of_its_oxygens_on_Si": 0.07, "share_of_its_oxygens_on_Hf": 0.73}}, "Si_O_Si_bridges": 45, "oxygens_on_one_Si": 6, "O_O_bonds": 0}, "structure_from_the_learned_potentials": {"cell_angstrom": [10.5, 10.5, 30.0], "elements": "O O O O O Si O Si O O O O Si O Si O Si O Si O O O O Si O Si Si Si O Si O O O Si O Si Si O Si Si O O Si O O Si O Si O O O O O O O Si Si O O O O Si O O O O O O Si O O Si O Hf O O O O Hf Hf O O Hf O O Hf O O Hf O Hf O O O O O Hf O Hf O O O O O O O Hf O O O Hf Hf Hf O O Hf O Hf Hf O O O Hf Hf Hf O O O O O O Hf Hf Hf O O Hf O O O O O O Hf P O O O P O B O O B O O P O O O O P B O O B O O", "tags": "000101110101011001100000000101101110000000101101110011000101111110111101122221211211221121212222121122221221211221121212221111222112111211111212111111111111111111111111", "positions_angstrom": [[1.98, 3.914, 8.164], [7.871, 2.614, 8.282], [5.545, 5.747, 6.786], [4.381, 6.816, 9.168], [4.013, 0.08, 6.206], [0.926, 1.522, 12.16], [3.308, 5.176, 10.712], [0.773, 4.661, 11.865], [9.98, 6.447, 5.405], [7.722, 1.509, 13.394], [4.756, 4.007, 8.554], [7.547, 10.31, 11.456], [0.583, 4.335, 8.894], [5.849, 8.404, 10.696], [3.598, 9.138, 12.169], [0.914, 9.46, 9.144], [7.845, 2.907, 6.667], [1.025, 3.092, 11.953], [2.136, 10.387, 9.737], [8.814, 4.104, 6.146], [8.344, 1.584, 5.832], [6.611, 7.559, 8.463], [1.002, 4.284, 5.751], [5.262, 9.753, 6.822], [1.362, 9.98, 6.63], [8.335, 0.04, 6.354], [10.143, 5.045, 6.245], [8.396, 1.074, 12.002], [5.351, 8.254, 6.199], [5.821, 4.64, 12.271], [9.969, 0.838, 12.316], [2.798, 0.661, 8.458], [9.803, 4.872, 12.455], [6.44, 9.238, 11.931], [3.822, 3.011, 16.036], [9.176, 7.733, 6.043], [5.084, 4.227, 6.984], [10.095, 8.07, 7.34], [2.203, 3.553, 6.576], [0.196, 9.522, 7.695], [6.27, 3.27, 6.416], [4.989, 9.603, 8.409], [6.624, 2.506, 14.015], [9.394, 0.018, 7.609], [8.323, 2.172, 10.832], [4.549, 5.234, 9.664], [2.123, 1.965, 6.271], [3.291, 5.943, 12.167], [7.15, 8.292, 13.014], [5.758, 3.1, 12.765], [6.756, 10.362, 6.693], [8.835, 9.25, 5.425], [3.44, 7.543, 12.2], [5.045, 9.795, 12.56], [10.26, 2.956, 9.067], [2.582, 0.539, 6.859], [6.294, 7.138, 6.916], [3.19, 9.514, 10.627], [7.734, 7.048, 6.235], [9.359, 8.519, 18.46], [8.469, 4.63, 10.166], [8.537, 5.406, 11.615], [7.302, 5.134, 12.634], [1.844, 5.511, 12.732], [1.6, 0.922, 10.837], [10.331, 5.324, 7.847], [7.228, 3.52, 15.045], [0.755, 5.101, 10.298], [8.7, 3.1, 9.584], [5.787, 4.927, 10.67], [3.7, 4.014, 6.168], [5.336, 8.174, 9.216], [1.174, 1.939, 17.082], [1.774, 7.278, 23.068], [5.271, 0.595, 24.595], [0.023, 0.909, 22.769], [5.27, 3.402, 24.533], [1.952, 4.673, 20.374], [8.774, 2.028, 23.063], [5.344, 0.895, 19.201], [7.379, 4.696, 18.548], [1.771, 0.596, 24.591], [3.403, 3.121, 20.398], [8.722, 9.952, 20.714], [5.275, 8.656, 24.542], [5.274, 7.28, 23.072], [4.578, 5.394, 12.985], [3.043, 9.237, 18.671], [3.524, 9.944, 24.167], [3.776, 6.531, 19.463], [0.025, 9.946, 24.165], [7.013, 2.122, 19.038], [3.523, 0.91, 22.775], [8.774, 5.843, 24.593], [5.269, 5.842, 24.595], [7.027, 8.688, 22.59], [1.824, 0.232, 18.229], [0.023, 6.162, 22.773], [8.623, 0.799, 19.266], [7.017, 7.338, 19.036], [1.772, 5.842, 24.589], [3.523, 6.163, 22.773], [1.77, 3.403, 24.528], [7.023, 6.163, 22.78], [3.293, 1.358, 19.26], [3.517, 3.432, 22.578], [0.021, 4.692, 24.158], [5.138, 9.847, 20.528], [0.023, 8.683, 22.587], [0.384, 6.8, 19.265], [0.048, 3.517, 20.488], [3.519, 4.692, 24.159], [5.272, 2.028, 23.066], [8.793, 2.271, 20.928], [5.288, 4.877, 20.491], [7.024, 9.946, 24.171], [5.256, 2.253, 20.845], [1.772, 2.027, 23.06], [7.042, 8.745, 20.372], [1.776, 8.654, 24.537], [8.772, 3.404, 24.532], [0.018, 3.434, 22.575], [1.937, 5.764, 18.73], [7.706, 4.833, 16.508], [10.433, 8.61, 20.418], [0.5, 10.412, 19.584], [7.021, 3.437, 22.58], [7.023, 0.913, 22.782], [8.775, 8.655, 24.545], [8.975, 4.79, 20.455], [6.944, 10.157, 18.882], [7.021, 4.693, 24.164], [7.133, 3.7, 20.303], [3.616, 8.496, 20.39], [8.792, 7.468, 20.936], [8.778, 0.596, 24.592], [8.721, 6.326, 19.007], [1.653, 2.264, 20.981], [7.531, 6.622, 15.571], [5.303, 7.276, 20.951], [9.527, 3.319, 16.492], [3.532, 8.686, 22.586], [1.796, 7.938, 20.996], [8.774, 7.282, 23.073], [9.684, 9.278, 17.149], [5.478, 4.81, 16.67], [9.264, 5.856, 17.216], [2.974, 5.28, 16.907], [0.094, 2.952, 17.464], [9.076, 7.388, 13.943], [2.562, 0.406, 14.038], [3.245, 0.652, 15.267], [9.005, 8.554, 15.972], [4.869, 6.12, 20.241], [1.745, 1.353, 13.57], [9.122, 0.195, 17.325], [4.385, 1.557, 15.836], [2.685, 9.725, 13.384], [0.77, 4.159, 18.207], [4.009, 3.717, 18.466], [4.858, 0.963, 17.127], [4.137, 4.301, 17.052], [8.499, 7.465, 15.212], [5.487, 1.54, 14.78], [9.954, 2.373, 18.796], [8.303, 7.568, 12.848], [0.707, 9.409, 16.962], [8.616, 7.037, 11.598]]}, "structure_after_r2SCAN": {"cell_angstrom": [10.5, 10.5, 30.0], "elements": "O O O O O Si O Si O O O O Si O Si O Si O Si O O O O Si O Si Si Si O Si O O O Si O Si Si O Si Si O O Si O O Si O Si O O O O O O O Si Si O O O O Si O O O O O O Si O O Si O Hf O O O O Hf Hf O O Hf O O Hf O O Hf O Hf O O O O O Hf O Hf O O O O O O O Hf O O O Hf Hf Hf O O Hf O Hf Hf O O O Hf Hf Hf O O O O O O Hf Hf Hf O O Hf O O O O O O Hf P O O O P O B O O B O O P O O O O P B O O B O O", "tags": "000101110101011001100000000101101110000000101101110011000101111110111101122221211211221121212222121122221221211221121212221111222112111211111212111111111111111111111111", "positions_angstrom": [[1.98, 3.914, 8.164], [7.871, 2.614, 8.282], [5.545, 5.747, 6.786], [4.355, 6.798, 9.122], [4.013, 0.08, 6.206], [0.796, 1.439, 12.145], [3.321, 5.123, 10.698], [0.749, 4.608, 11.875], [9.98, 6.447, 5.405], [7.497, 1.312, 13.286], [4.756, 4.007, 8.554], [7.435, 10.257, 11.279], [0.583, 4.335, 8.894], [5.765, 8.316, 10.707], [3.524, 9.052, 12.113], [0.914, 9.46, 9.144], [7.845, 2.907, 6.667], [0.833, 3.017, 11.977], [2.124, 10.384, 9.734], [8.814, 4.104, 6.146], [8.344, 1.584, 5.832], [6.611, 7.559, 8.463], [1.002, 4.284, 5.751], [5.262, 9.753, 6.822], [1.362, 9.98, 6.63], [8.335, 0.04, 6.354], [10.143, 5.045, 6.245], [8.279, 0.985, 11.916], [5.351, 8.254, 6.199], [5.789, 4.509, 12.217], [9.844, 0.724, 12.251], [2.798, 0.661, 8.458], [9.811, 4.976, 12.448], [6.345, 9.23, 11.887], [3.507, 2.695, 15.969], [9.176, 7.733, 6.043], [5.084, 4.227, 6.984], [10.095, 8.07, 7.34], [2.203, 3.553, 6.576], [0.196, 9.522, 7.695], [6.27, 3.27, 6.416], [4.989, 9.603, 8.409], [6.338, 2.266, 13.871], [9.394, 0.018, 7.609], [8.276, 2.155, 10.817], [4.549, 5.234, 9.65], [2.123, 1.965, 6.271], [3.301, 5.853, 12.167], [7.077, 8.376, 13.03], [5.573, 2.943, 12.594], [6.756, 10.362, 6.693], [8.835, 9.25, 5.425], [3.414, 7.454, 12.166], [4.94, 9.771, 12.509], [10.26, 2.956, 9.067], [2.582, 0.539, 6.859], [6.294, 7.138, 6.916], [3.155, 9.448, 10.571], [7.734, 7.048, 6.235], [9.079, 8.057, 18.442], [8.482, 4.605, 10.155], [8.482, 5.338, 11.625], [7.304, 4.839, 12.621], [1.882, 5.361, 12.748], [1.568, 0.895, 10.846], [10.331, 5.324, 7.847], [6.888, 3.252, 14.949], [0.784, 5.06, 10.31], [8.7, 3.082, 9.583], [5.799, 4.952, 10.647], [3.7, 4.014, 6.168], [5.311, 8.154, 9.2], [0.807, 1.44, 17.002], [1.472, 6.766, 23.011], [4.97, 0.083, 24.538], [-0.278, 0.396, 22.712], [4.969, 2.89, 24.476], [1.597, 4.175, 20.323], [8.473, 1.516, 23.006], [5.046, 0.391, 19.142], [7.127, 4.198, 18.52], [1.47, 0.083, 24.533], [3.085, 2.647, 20.326], [8.437, 9.456, 20.676], [4.973, 8.143, 24.484], [4.973, 6.767, 23.015], [4.605, 5.323, 12.971], [2.786, 8.812, 18.614], [3.223, 9.431, 24.11], [3.456, 6.046, 19.413], [-0.276, 9.433, 24.108], [6.702, 1.628, 19.005], [3.221, 0.397, 22.718], [8.472, 5.33, 24.536], [4.967, 5.329, 24.538], [6.726, 8.175, 22.533], [1.52, -0.237, 18.156], [-0.278, 5.649, 22.716], [8.322, 0.316, 19.243], [6.734, 6.83, 18.996], [1.47, 5.329, 24.531], [3.221, 5.65, 22.716], [1.468, 2.89, 24.471], [6.721, 5.651, 22.723], [3.015, 0.947, 19.102], [3.215, 2.919, 22.521], [-0.281, 4.179, 24.1], [4.836, 9.352, 20.476], [-0.279, 8.17, 22.53], [0.11, 6.303, 19.206], [-0.239, 3.031, 20.452], [3.218, 4.18, 24.102], [4.97, 1.515, 23.009], [8.487, 1.765, 20.879], [4.978, 4.376, 20.398], [6.723, 9.433, 24.114], [4.929, 1.751, 20.772], [1.47, 1.515, 23.002], [6.752, 8.246, 20.32], [1.475, 8.141, 24.48], [8.47, 2.891, 24.474], [-0.283, 2.921, 22.517], [1.639, 5.24, 18.637], [7.378, 4.441, 16.482], [10.154, 8.124, 20.37], [0.24, 9.924, 19.538], [6.72, 2.924, 22.523], [6.722, 0.4, 22.724], [8.473, 8.142, 24.488], [8.689, 4.289, 20.436], [6.657, 9.664, 18.842], [6.72, 4.18, 24.107], [6.842, 3.2, 20.26], [3.314, 8.001, 20.321], [8.509, 6.976, 20.879], [8.476, 0.084, 24.535], [8.451, 5.832, 18.98], [1.363, 1.75, 20.912], [7.157, 6.23, 15.539], [5.005, 6.768, 20.889], [9.159, 2.84, 16.447], [3.23, 8.173, 22.528], [1.505, 7.454, 20.942], [8.473, 6.769, 23.016], [9.384, 8.826, 17.132], [5.159, 4.416, 16.742], [8.947, 5.445, 17.145], [2.654, 4.992, 16.739], [-0.252, 2.471, 17.394], [8.735, 7.033, 13.957], [2.362, 0.216, 13.99], [3.014, 0.343, 15.245], [8.636, 8.138, 15.99], [4.559, 5.627, 20.169], [1.578, 1.214, 13.567], [8.844, -0.253, 17.312], [4.155, 1.276, 15.756], [2.512, 9.591, 13.259], [0.46, 3.692, 18.064], [3.447, 3.446, 18.395], [4.729, 0.714, 17.012], [3.763, 3.976, 16.98], [8.14, 7.067, 15.215], [5.154, 1.33, 14.596], [9.638, 1.92, 18.752], [8.081, 7.46, 12.86], [0.401, 8.932, 16.908], [8.347, 6.962, 11.591]]}, "run_times": ["melt and quench of 2 cells with the learned potential PET-MAD, 64 runs (168 atoms): 2,124 to 6,098 s each on 4 vCPUs (AMD EPYC, Intel Xeon).", "r²SCAN relaxation, 128 runs (168 atoms): 118 to 1,279 s each on 16 vCPUs (AMD EPYC, Intel Xeon).", "HSE06 single point, 4 runs (168 atoms): 417 to 1,063 s each on 16 vCPUs (AMD EPYC, Intel Xeon)."]}